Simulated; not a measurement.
{"formula": "PrMgPt", "space_group": "P-62m", "property": "Raman spectrum", "method": {"name": "harmonic modes at Γ, from force constants by perturbation theory in r²SCAN", "program": "Our DFT code, with our own scripts for the modes and their symmetries", "known_error": "In our tests on 8 metals, half of 23 measured Raman lines were met within 2.1%, but three were 13 to 15% off."}, "notes": ["The lines' areas aren't calculated.", "The k-points can move a metal's low modes far: in our tests a denser mesh raised one by half in one metal, and made a large imaginary one real in another.", "Our tests of these vibrations against measurement had no crystal with a partly filled 4f shell in the core.", "The values leave out spin–orbit coupling.", "The remaining notes are on the crystal's structure and ground state.", "Pr is calculated as trivalent, with its 4f electrons held in the core, so their moment and levels are left out. Its PAW file is pslibrary's, regenerated with an added f projector that was set by agreement with VASP.", "The ground state's values with spin–orbit coupling are our DFT code's without it, plus the changes that VASP finds in r²SCAN, since our DFT code can't add it with our PAW files that hold 4f electrons in the core."], "caution": "Some of these results are doubtful; see the notes after them.", "structure": {"cell": {"a": 7.602, "c": 4.132}, "sites": [["Pr", "3f", 0.4136, 0, 0], ["Mg", "3g", 0.7626, 0, 0.5], ["Pt", "1a", 0, 0, 0], ["Pt", "2d", "1/3", "2/3", 0.5]], "relaxed_in": "r²SCAN", "starting_structure": "a measured one from the Crystallography Open Database"}, "values": {"lines_allowed_by_symmetry": 10, "strongest_line_cm-1": null, "strongest_line_percent_of_area": null, "strongest_line_efficiency_1e-9_per_cm_per_sr": null, "total_efficiency_1e-9_per_cm_per_sr": null, "lines": [{"frequency_cm-1": 67, "symmetry": "E′", "kinetic_energy_and_motion": "Pt 73%, Pr 24%"}, {"frequency_cm-1": 76, "symmetry": "E′", "kinetic_energy_and_motion": "Pt 94%"}, {"frequency_cm-1": 82, "symmetry": "E′", "kinetic_energy_and_motion": "Pr 48%, Pt 47%"}, {"frequency_cm-1": 90, "symmetry": "E″", "kinetic_energy_and_motion": "Pr 100%"}, {"frequency_cm-1": 93, "symmetry": "E′", "kinetic_energy_and_motion": "Pr 70%, Pt 30%"}, {"frequency_cm-1": 95, "symmetry": "A1′", "kinetic_energy_and_motion": "Pr 97%"}, {"frequency_cm-1": 207, "symmetry": "E′", "kinetic_energy_and_motion": "Mg 87%"}, {"frequency_cm-1": 230, "symmetry": "E′", "kinetic_energy_and_motion": "Mg 97%"}, {"frequency_cm-1": 237, "symmetry": "E″", "kinetic_energy_and_motion": "Mg 100%"}, {"frequency_cm-1": 277, "symmetry": "A1′", "kinetic_energy_and_motion": "Mg 97%"}], "optical_modes_by_where_symmetry_allows_them": {"Raman": "2A1′ + 2E″", "infrared": "3A2″", "Raman and infrared": "6E′", "neither Raman nor infrared": "A1″ + 2A2′"}}, "ground_state": {"method": "r²SCAN", "program": "our DFT code", "energy_above_hull_meV_per_atom": 0, "magnetic_order_without_4f_moments": "none"}, "notes_on_the_results": {"notes": ["In r²SCAN the crystal has no gap, so any laser would be in resonance.", "A separate calculation of its harmonic spectrum, by frozen waves, found no imaginary mode at its own wavevectors."]}, "run_times": {"this_property": ["Our DFT code, r²SCAN DFPT Γ-point phonons with their ground state (9 atoms, 588 k-points): 23 min on 16 vCPUs (Intel Xeon)."]}}